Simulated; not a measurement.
{"formula": "Rb2Ni2CoS4", "space_group": "Fmmm", "property": "band gap", "method": {"name": "HSE06, without phonons or spin–orbit coupling", "program": "dft", "known_error": "In our tests on 44 magnetic insulators of 3d metals, HSE06 missed the measured gap, mostly an edge of absorption, by 0.7 eV on average, and was usually too wide."}, "notes": ["The least direct gap is taken within one spin.", "HSE06's band edges were sought on its k-mesh, at points where the ground state's bands lie at or near their edges, and where its own levels pointed to a narrower gap. So a place that symmetry doesn't fix is usually taken from those bands, and is only rough.", "HSE06 can open a false gap in a magnetic chalcogenide, pnictide or intermetallic compound of V, Cr, Fe, Co or Ni that is really a metal, or make a real gap far too wide: in one of our tests three times the measured one.", "Coordinates of k are in the reciprocal axes of the conventional cell.", "The remaining notes are on the crystal's structure and ground state.", "r²SCAN's large moments can open a gap in a chalcogenide or pnictide of Fe, Co or Ni that is really a metal, as FeSe is, though a real gap may also be over twice as wide.", "r²SCAN can choose the wrong magnetic order, or give one to a crystal that really has none."], "caution": "The crystal's structure or ground state is in some doubt; see the notes after the results.", "values": {"band_gap_eV": 2.19, "gap_type": "indirect", "valence_top_at": "zone-boundary point k = (0, 0, 1)", "conduction_bottom_at": "near k = (0.42, 0.02, 0.99)", "least_direct_gap_eV": 2.36, "least_direct_gap_at": "near k = (0.42, 0.02, 0.99)"}, "structure": {"cell": {"a": 5.857, "b": 9.853, "c": 13.945}, "sites": [["Rb", "8i", 0, 0, 0.3374], ["Ni", "8e", 0.25, 0.25, 0], ["Co", "4a", 0, 0, 0], ["S", "16m", 0, 0.1687, 0.1038]], "relaxed_in": "r²SCAN", "starting_structure": "a calculated one from the Open Quantum Materials Database"}, "ground_state": {"method": "r²SCAN", "program": "dft", "energy_above_hull_meV_per_atom": 24, "band_gap_eV": 0.54, "magnetic_order": "ferromagnetic", "kind_of_order_is_decided_in_this_method": false}, "notes_on_the_results": {"notes": ["Both edges belong to the minority spin.", "The remaining notes are on the crystal's structure and ground state.", "The magnetic order is undecided, since the lowest states are too close to rank with confidence."]}, "run_times": {"this_property": ["HSE06 single point with band energies (9 atoms, 45 k-points, bands at 6 k-points, spin-polarised): 37 s on 16 vCPUs (Intel Xeon)."]}}